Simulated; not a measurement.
{"material": "amorphous Sb₂₅Te₇₅", "family": "chalcogenide glasses", "design": {"Ge": 0, "As": 0, "Sb": 25, "Si": 0, "Ga": 0, "chalcogens": {"Te": 100}}, "nominal_atomic_percent": {"Sb": 25, "Te": 75.0}, "method": "One small cell of this glass, which a learned potential quenched from the melt. r²SCAN-D3 in the DFT code relaxed the atoms without spin, in a cell whose volume the potential had set, and HSE06 was run on the result. A gap lies between a cell's highest filled and lowest empty levels at Γ. The gap without tail states leaves about four orbitals per hundred atoms out of each band. The formation energy is from the elements' crystals, with no correction. The quench is many orders of magnitude faster than any real melt's, and the glass has no hydrogen or pores, so a deposited film may be denser or lighter. This composition may crystallise or unmix when it is really melted. In tests r²SCAN-D3 lowered the potential's resting cells by 20 to 75 meV/atom, so the potential's structures are approximate. No glass with Sb and without Ge was compared with measurements. In such selenides this potential has given Sb four Se at 2.72 Å, where measured Ge–Ga–Sb–Se glasses have three at 2.58 Å, so this network may be its artefact.", "check_against_measurements": "None of these values has been checked against measurements.", "atoms_in_the_cell": {"Sb": 20, "Te": 60}, "shows_crystalline_order": false, "formation_energy_ev_per_atom": 0.041, "r2scan_gap_ev": 0.295, "r2scan_gap_without_tail_states_ev": 0.872, "hse06_gap_ev": 0.409, "hse06_gap_without_tail_states_ev": 1.127, "relaxation": {"converged": true, "steps": 14, "energy_change_ev": -2.823, "largest_force_left_ev_per_angstrom": 0.054}, "structure_from_the_learned_potential": {"cubic_cell_side_angstrom": 14.024, "positions_angstrom": {"Sb": [[4.446, 8.129, 10.885], [3.485, 8.943, 1.153], [3.961, 1.557, 6.158], [12.608, 4.914, 10.071], [3.672, 3.762, 11.832], [11.246, 2.149, 12.714], [2.897, 3.937, 2.811], [12.759, 10.5, 13.262], [11.15, 13.925, 2.301], [8.637, 13.91, 6.708], [6.537, 0.124, 12.54], [10.69, 10.027, 9.69], [2.217, 7.306, 5.989], [12.46, 0.772, 8.74], [5.014, 12.46, 8.621], [6.571, 8.592, 7.221], [6.863, 6.29, 13.445], [0.999, 6.737, 13.055], [8.576, 8.083, 3.798], [9.832, 4.524, 1.77]], "Te": [[3.087, 5.833, 9.904], [0.407, 7.452, 8.317], [3.328, 11.34, 2.799], [6.88, 12.625, 0.915], [12.292, 2.089, 3.735], [5.725, 1.221, 9.353], [7.245, 7.406, 10.127], [12.394, 8.495, 6.682], [9.174, 9.311, 1.299], [3.997, 0.929, 13.763], [6.481, 2.614, 5.257], [9.684, 2.668, 4.576], [10.037, 11.674, 13.316], [9.843, 6.181, 13.317], [2.513, 1.333, 3.763], [4.372, 7.451, 3.579], [12.296, 8.419, 11.4], [1.296, 11.153, 9.425], [5.316, 11.634, 11.665], [0.993, 12.305, 1.548], [0.653, 9.223, 4.616], [5.798, 9.699, 4.458], [10.066, 7.665, 8.202], [1.211, 2.931, 0.7], [6.32, 9.187, 0.231], [7.181, 5.546, 2.31], [5.475, 2.977, 1.344], [13.881, 2.525, 10.94], [12.271, 3.789, 7.459], [3.02, 1.619, 9.898], [1.035, 3.706, 7.004], [9.21, 1.881, 9.09], [9.002, 2.008, 0.492], [13.082, 12.171, 3.561], [9.506, 5.194, 5.994], [4.022, 9.381, 8.275], [8.529, 9.682, 11.506], [7.341, 4.313, 7.799], [11.256, 12.915, 6.826], [1.903, 9.446, 12.422], [0.685, 5.207, 4.645], [13.173, 12.505, 10.552], [4.703, 12.898, 5.8], [11.117, 6.607, 3.732], [8.399, 12.372, 4.12], [6.612, 0.735, 2.886], [9.762, 13.966, 11.162], [0.82, 0.436, 7.162], [5.571, 6.04, 6.399], [2.821, 12.471, 12.649], [7.732, 11.731, 8.337], [10.047, 10.28, 5.113], [9.868, 4.434, 10.932], [3.651, 6.039, 13.99], [12.824, 0.124, 0.035], [12.101, 8.74, 1.5], [0.759, 7.575, 1.798], [12.921, 4.415, 0.295], [0.752, 11.651, 6.714], [6.467, 3.864, 11.624]]}}, "structure_relaxed_by_dft": {"cubic_cell_side_angstrom": 14.024, "positions_angstrom": {"Sb": [[4.437, 7.996, 10.763], [3.53, 8.95, 1.252], [3.895, 1.591, 6.274], [12.639, 4.676, 10.221], [3.371, 3.763, 11.647], [11.085, 1.823, 12.623], [2.729, 4.006, 2.874], [12.984, 10.515, 12.988], [11.485, 0.053, 2.536], [8.196, 13.622, 6.572], [6.296, 0.715, 12.192], [10.573, 9.812, 9.587], [2.249, 7.302, 6.134], [12.433, 0.675, 8.595], [4.94, 12.367, 8.875], [6.796, 8.713, 7.508], [7.002, 6.196, 13.624], [1.057, 6.847, 13.062], [8.268, 7.86, 3.945], [10.289, 4.659, 1.558]], "Te": [[3.126, 5.8, 9.6], [0.34, 7.431, 8.313], [3.558, 11.459, 2.59], [7.72, 13.395, 0.833], [12.335, 2.524, 3.708], [5.567, 1.167, 9.35], [7.099, 7.171, 10.107], [12.444, 8.35, 6.511], [8.927, 9.557, 1.712], [3.796, 1.151, 13.555], [6.335, 2.883, 5.391], [9.639, 2.532, 4.603], [9.961, 11.714, 12.93], [9.846, 6.41, 13.369], [2.557, 1.359, 3.795], [4.208, 7.449, 3.595], [12.362, 8.408, 11.217], [1.516, 11.38, 9.65], [5.363, 11.663, 11.933], [1.175, 12.259, 1.423], [0.747, 9.245, 4.708], [5.823, 9.616, 4.533], [10.143, 7.38, 8.228], [0.7, 2.835, 1.171], [6.554, 9.112, 0.383], [7.207, 5.274, 2.302], [5.494, 2.875, 1.345], [0.038, 2.428, 11.131], [12.33, 3.553, 7.578], [2.742, 1.71, 9.635], [1.092, 3.734, 7.149], [9.392, 2.17, 8.864], [9.206, 1.859, 0.743], [13.47, 12.327, 3.605], [9.687, 5.101, 5.595], [4.043, 9.324, 8.244], [8.481, 9.646, 11.571], [6.926, 4.295, 7.744], [11.066, 13.121, 6.615], [1.802, 9.571, 12.6], [0.677, 5.208, 4.777], [13.163, 12.451, 10.539], [4.835, 12.992, 6.005], [11.205, 6.48, 3.633], [8.322, 11.922, 4.31], [6.145, 0.591, 2.807], [9.703, 13.928, 10.92], [0.664, 0.402, 6.8], [6.013, 6.373, 6.152], [2.855, 12.66, 12.38], [7.733, 11.805, 8.723], [9.582, 9.825, 5.658], [9.756, 4.188, 10.817], [3.583, 5.972, 13.873], [12.792, 0.032, 0.06], [12.329, 8.827, 1.366], [0.815, 7.707, 1.842], [12.87, 4.611, 0.075], [1.073, 11.657, 6.899], [6.317, 3.69, 11.68]]}}, "run_times": ["a learned potential's quench at 0.5 K/ps in LAMMPS, 4 melts to a run, 4 runs (400 atoms): 4,208 to 5,736 s each on 4 vCPUs (AMD EPYC, Intel Xeon).", "a learned potential's quench of 6 small cells in LAMMPS (80 atoms): 251 s on 4 vCPUs (AMD EPYC).", "r²SCAN-D3 relaxation, 6 runs (80 atoms): 159 to 690 s each on 16 vCPUs (AMD EPYC, Intel Xeon).", "r²SCAN-D3 single point, 6 runs (80 atoms): 11 to 33 s each on 16 vCPUs (AMD EPYC, Intel Xeon).", "HSE06 single point, 6 runs (80 atoms): 32 to 87 s each on 16 vCPUs (AMD EPYC, Intel Xeon)."]}